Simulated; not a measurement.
{"step": "CH3CH2CH* → CH3CH2C* + H*", "face": "Ti₅Si₃(0001)", "about": "Part of a network of reactions for the thermal atomic layer deposition of Ti5Si3 on itself. The slab was cut from the crystal at rev-vdW-DF2's lattice (a = 7.444, c = 5.105 Å), and is 7.7 Å thick, with its lowest 53% of atoms held and Si and Ti outermost. In rev-vdW-DF2 it had the lowest surface energy of 13 endings of 3 low-index faces that aren't polar, each in its smallest cell, at chemical potentials midway between those of the film's equilibria with its two neighbouring solids. It's a magnet in rev-vdW-DF2, with up to 0.3 μB on an atom, and the learned potentials that proposed its structures take no spin. In rev-vdW-DF2's tests of this slab with Cl, CO and an adatom, a finer k-mesh than the energies' moved an energy of adsorption by up to 0.005 eV (0.2%), and more held layers by 0.08 eV (3.8%), where the percentages are of those energies' mean size. The moments lie in the slab's held underside, and the calculated crystal has none. They vary by a few μB a cell with the method and the k-mesh, at little cost in energy. r²SCAN+rVV10 would make the clean slab a stronger magnet, and 10 meV an atom lower than without spin, but that state isn't used.", "method": "Plane-wave PAW DFT in our DFT code. rev-vdW-DF2 made the structures and vibrations, from starts that learned potentials proposed, and r²SCAN+rVV10, optB88-vdW and RPBE are single points on those structures. optB88-vdW is close kin to rev-vdW-DF2, so their agreement shows little, and RPBE has no dispersion, so it binds large fragments too weakly. A star marks what is adsorbed. Each fragment is alone in its cell on a clean face, where a film that grows is crowded and rough. Energies are electronic, with no zero-point energy unless they say so. The slab is Ti54Si36, with its lowest 48 atoms held, in a cell of 1.44 nm² by 25 Å, with a dipole correction. Its k-mesh is 2×2 shifted for structures and 3×3 shifted for energies, which are extrapolated from a Gaussian smearing of 0.2 eV. Each energy had a search for lower electronic states. rev-vdW-DF2's also tested for a magnet, and the other methods have spin only where it found one. Wavenumbers are with the slab held still, so by the reduced mass the stretch of a bond to one of its atoms is too low, by up to about half where that atom is much the lighter. Reactants and products are each at their lowest found, and apart, from runs that aren't among those timed here. Atoms count as bonded within 1.22 times the sum of their covalent radii plus 0.1 Å, and hollows of different stacking aren't told apart.", "search": "The learned potential PET-MAD began 18 scans and 40 guesses with the bonds half made, and refined the lowest, which it also tried at 24 other places. Another learned potential climbed from 32 copies of the lowest tops. DFT tried 4 of the lowest paths, and a lower one may exist. Moves between sites and conformers are taken to be faster than the step. One calculator jumped between all these structures, which is the likely cause of any warning on its trajectory's energy.", "known_errors": ["Against 15 barriers of small molecules on Ru, Rh, Ir and NiAl, derived from measurements (three are those of functionals that match molecular beams, one of them RPBE), the mean absolute error was 0.41 eV (46% of the mean size) in rev-vdW-DF2, 0.50 (55%) in r²SCAN+rVV10, 0.35 (39%) in optB88-vdW and 0.16 (18%) in RPBE. On average rev-vdW-DF2 put the 7 from the gas 0.56 eV (77%) too low, the 5 splittings on the surface 0.29 eV (31%) too low and the 3 recombinations 0.28 eV (22%) too high. In rev-vdW-DF2, 29 differences between them of over 0.2 eV (0.87 on average) were 58% off, and 86% had the right sign. So rev-vdW-DF2 missed our pass mark (0.2 eV and 25%, with differences under 50% off and 85% right in sign). RPBE met it. Trends between faces are barely tested. No measured case had a halogen, a precursor or a large ligand, or was on Mo or a silicide.", "A random 162 steps were searched again on PET-MAD alone, about three times as hard and from another seed. In rev-vdW-DF2 its top was over 0.1 eV lower (about 14% of a typical barrier) in 24, and that much higher in 11. Only 10 of the lower ones were converged saddles that lead to the products, and those were at most 0.5 eV lower.", "As a test of the program alone, VASP made r²SCAN+rVV10 single points on the same structures for 1099 steps of smaller fragments without spin. Its barriers differed from our DFT code's by a mean 0.004 eV (0.6% of their mean size), and by at most 0.03."], "outcome": "The top is a saddle that was converged on DFT's forces, with a negative curvature along its mode. DFT relaxations from its two sides gave the structures before and after it. Those could stop at 0.05 eV/Å, so either may be a shelf and no true minimum.", "top_above_the_reactants_eV": {"rev-vdW-DF2": 0.47, "r²SCAN+rVV10": 0.49, "optB88-vdW": 0.5, "RPBE": 0.53, "range": "0.06 eV, 12% of their mean size (0.03 eV without RPBE)"}, "reaction_energy_eV": {"rev-vdW-DF2": -1.07, "r²SCAN+rVV10": -1.18, "optB88-vdW": -1.08, "RPBE": -1.01, "range": "0.17 eV, 16% of their mean size (0.11 eV without RPBE)", "signs": "agree"}, "rates": {"about": "By transition-state theory, at kT/h over the highest in free energy of the top and the two sides, with no tunnelling, diffusion or count of equivalent paths. Where two fragments meet, a constant is per site, and is to be multiplied by both coverages. The adsorbate's atoms vibrate harmonically on a rigid slab, with imaginary modes and those under 50 cm⁻¹ raised to that, which understates the entropy of what is loosely bound.", "°C": [200, 300, 400], "forward": {"rev-vdW-DF2_zero_point_change_to_the_top_eV": -0.12, "rev-vdW-DF2_prefactor_over_the_top_at_300_°C_per_s": "4.8e+12", "log10_rate_constant_per_s": {"rev-vdW-DF2": [9.0, 9.7, 10.1], "r²SCAN+rVV10": [8.8, 9.5, 10.0], "optB88-vdW": [8.6, 9.4, 9.9], "RPBE": [8.4, 9.1, 9.7], "range": [0.6, 0.6, 0.4], "range_without_RPBE": [0.4, 0.3, 0.2]}}, "backward": {"rev-vdW-DF2_zero_point_change_to_the_top_eV": -0.03, "rev-vdW-DF2_prefactor_over_the_top_at_300_°C_per_s": "9.9e+12", "log10_rate_constant_per_s": {"rev-vdW-DF2": [-3.1, -0.3, 1.8], "r²SCAN+rVV10": [-4.4, -1.3, 0.8], "optB88-vdW": [-3.6, -0.7, 1.4], "RPBE": [-3.0, -0.2, 1.8], "range": [1.4, 1.1, 1.0], "range_without_RPBE": [1.3, 1.0, 1.0]}}}, "in_rev-vdW-DF2": {"apart": {"CH3CH2CH*": "C to 3 Ti; H to 1 Ti (×2); C to 1 Ti", "CH3CH2C*": "C to 1 Si and 3 Ti; C to 1 Ti; H to 1 Ti", "H*": "H to 3 Ti"}, "along_the_path": {"before": {"eV_against_the_top_on_the_structures_mesh": -0.43, "parting_C1–H2_Å": 1.13, "bonded": "C to 1 Si and 2 Ti; H to 1 Ti (×2); C to 1 Ti"}, "top": {"eV_against_the_top_on_the_structures_mesh": 0.0, "parting_C1–H2_Å": 1.56, "bonded": "C to 1 Si and 2 Ti; H to 2 Ti; C to 1 Ti; H to 1 Ti"}, "after": {"eV_against_the_top_on_the_structures_mesh": -0.4, "parting_C1–H2_Å": 2.44, "bonded": "C to 1 Si and 2 Ti; H to 1 Si and 2 Ti; C to 1 Ti; H to 1 Ti"}}, "at_the_top": {"bonds_to_the_slab_Å": {"C1–Ti(s)": [2.01, 2.07], "C1–Si(s)": [2.15], "H2–Ti(s)": [1.81, 2.06], "C3–Ti(s)": [2.51], "H5–Ti(s)": [2.1]}, "own_bonds_Å": {"C1–C3": 1.5, "C3–H4": 1.1, "C3–H5": 1.15, "C3–C6": 1.53, "C6–H7": 1.1, "C6–H8": 1.1, "C6–H9": 1.11}, "bader_charge_e": -1.32, "bader_charges_e": {"C1": -1.1, "H2": -0.24, "C3": 0.02, "H4": 0.03, "H5": -0.07, "C6": 0.03, "H7": 0.01, "H8": 0.01, "H9": -0.03}, "work_function_eV": {"clean": 4.54, "with_it": 4.17}, "d_band_centre_of_the_bonded_atoms_when_clean_eV": 0.95, "moment_of_the_cell_μB": {"clean": 2.07, "with_it": 2.32}, "largest_move_of_a_slab_atom_Å": 0.25, "wavenumbers_cm-1": "925i 87 117 190 209 270 314 445 528 752 852 917 1030 1049 1092 1228 1284 1350 1416 1439 1466 1530 2442 2894 2932 2986 3024", "structure_Å": "C1 0.00 0.00 0.99; H2 0.58 1.44 0.99; C3 0.53 -0.68 2.22; H4 -0.30 -1.05 2.85; H5 1.09 -1.65 1.95; C6 1.50 0.16 3.05; H7 1.91 -0.43 3.89; H8 0.99 1.05 3.45; H9 2.36 0.49 2.44; Ti(s) 0.87 -1.51 -0.13; Ti(s) -0.78 1.42 -0.19; Si(s) -1.64 -0.97 0.00; Ti(s) 2.23 1.24 -0.23"}}, "doubts": ["Some of these results are doubtful; see the notes after them."], "notes_on_the_results": {"doubts": ["CH3CH2CH* has no spin in r²SCAN+rVV10, which would make the slab a stronger magnet. Its energy includes rev-vdW-DF2's change with spin less the clean slab's, of -0.01 eV.", "CH3CH2CH* had the program's warning on its electronic state: unconfirmed state.", "CH3CH2C* has no spin in r²SCAN+rVV10, which would make the slab a stronger magnet. Its energy includes rev-vdW-DF2's change with spin less the clean slab's, of -0.02 eV.", "CH3CH2C* had the program's warning on its electronic state: unconfirmed state.", "H* has no spin in r²SCAN+rVV10, which would make the slab a stronger magnet. Its energy includes rev-vdW-DF2's change with spin less the clean slab's, of -0.03 eV.", "H* had the program's warning on its electronic state: changed order, unconfirmed state.", "The top has no spin in r²SCAN+rVV10, which would make the slab a stronger magnet. Its energy includes rev-vdW-DF2's change with spin less the clean slab's, of -0.02 eV.", "The top had the program's warning on its electronic state: unconfirmed state."]}, "run_times": ["a search for a fragment's poses with the learned potential PET-MAD (99 atoms): 561 s on 16 vCPUs (Intel Xeon).", "a search for a step's saddles with the learned potential PET-MAD (99 atoms): 839 s on 16 vCPUs (Intel Xeon).", "rev-vdW-DF2 search for a saddle and its ends in our DFT code, with the learned potential PET-MAD choosing the steps, 2 runs (99 atoms): 2,379 to 10,170 s each on 16 vCPUs (Intel Xeon).", "rev-vdW-DF2 relaxation of a slab in our DFT code (90 atoms): 360 s on 16 vCPUs (AMD EPYC).", "rev-vdW-DF2 single point on a slab in our DFT code, with a search for lower electronic states, 5 runs (90 to 99 atoms): 38 to 9,352 s each on 16 vCPUs (AMD EPYC, Intel Xeon).", "r²SCAN+rVV10 single point on a slab in our DFT code, with a search for lower electronic states, 2 runs (90 to 99 atoms): 223 to 334 s each on 16 vCPUs (AMD EPYC, Intel Xeon).", "optB88-vdW single point on a slab in our DFT code, with a search for lower electronic states, 2 runs (90 to 99 atoms): 889 to 1,881 s each on 16 vCPUs (AMD EPYC, Intel Xeon).", "RPBE single point on a slab in our DFT code, with a search for lower electronic states, 2 runs (90 to 99 atoms): 1,175 to 1,372 s each on 16 vCPUs (AMD EPYC, Intel Xeon).", "searches for saddles and their ends with a learned potential, and not DFT (99 atoms): 27 s on one shared H100.", "rev-vdW-DF2 force constants of an adsorbate by finite differences in our DFT code, 2 runs (99 atoms): 1,039 to 1,189 s each on 16 vCPUs (AMD EPYC, Intel Xeon)."]}